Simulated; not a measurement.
{"property": "core-level binding energies and their shifts (XPS)", "surface": "β-Si₃N₄(0001) with 6.0 NH₂ and 6.0 NH per nm²", "species": "What this step leaves on the surface.", "step": "Neutral ligand's displacement, on β-Si₃N₄(0001) with 6.0 NH₂ and 6.0 NH per nm²: a surface N displaces CO from Fe(CO)₅", "equation": "Fe(CO)₅ → Fe(CO)₄* + CO", "notation": "A star marks what is bound to the surface. CO is carbonyl.", "molecules": ["Fe(CO)₅, pentacarbonyliron", "CO, carbon monoxide"], "structure_from": "r²SCAN+rVV10 in our DFT code relaxed it, after a search with a learned potential. In that functional the step's energy is +0.38 eV, where a negative one is downhill. That doesn't show that the step occurs, and the product may have lower forms.", "series": ["Core levels after a step on several surfaces: a surface X displaces CO from Fe(CO)₅, changing the surface"], "slab": "The slab was cut from the bulk crystal, with five atomic planes. Its lowest layers are held at the bulk's places, and their cut bonds are capped with H. Its top was annealed with the learned potential PET-MAD-S 1.6, and r²SCAN+rVV10 then chose among several forms. Here its cell has 45 Si, 69 N, 45 H, Fe, 4 C and 4 O in all, on 1.50 nm², which makes 0.67 of the added species per nm². The crystal's own narrow channels run straight through the slab, to its held back.", "definition": "A binding energy is the energy that takes one electron out of that atom's core shell, with the other electrons relaxed and the nuclei held, as in the main line of an X-ray photoelectron spectrum (XPS). It counts from the clean face's vacuum level, with the substrate's own lines held where they are on the clean face, as spectra are aligned in practice. A measured spectrum counts from the sample's Fermi level, and so lies several eV lower, so it's the distances between the lines here, the substrate's included, that compare with one. A shift is this line less the other, so that a positive one is a higher binding energy. Its initial-state part is the change in the depth of the shell's Kohn–Sham level without a hole, and its final-state part is the rest, which is negative where the hole is better screened. Satellites, multiplets and vibrations are left out.", "method": "Plane-wave PAW DFT in VASP 6.6.1, in r²SCAN, HSE06 and PBEsol, all on that one structure, with a cutoff of 450 eV, real-space projectors, Gaussian smearing of 0.05 eV, the Γ point, and the Coulomb kernel cut off across the vacuum. The PAW files are Si_GW, N_GW, H, Fe_sv_GW, C and O. Each energy is the difference of two self-consistent total energies, with and without the hole (ΔSCF). The hole is spherical and has no spin, and the rest of the core is frozen. The runs have no spin. The electron leaves the slab. Our own classical correction turns the thin slab, with a hole in every cell, into a thick solid with one hole. It treats the hole as a charge in a layered dielectric (after Komsa and Pasquarello, Phys. Rev. Lett. 110, 095505, 2013), whose permittivity is the slab's own answer to a field in r²SCAN. With a hole the bands' fillings are held, with few or no empty bands, so VASP's warnings of too few bands and of their order are expected. The energy is minimised until a step gains under 3 meV, or for at most 16 steps (twice, if those still gain over 30), in PBEsol from the ground state's orbitals, and then in each other functional from the last one's. That aims at the state which grows out of the ground state, though where the hole pulls an empty level down, electrons can drift into it. Charges are Bader's, from critic2, and count the hole's own. They're only a rough guide to a shift, since a hole makes its atom's basin swell, and the border between two atoms of one element moves easily. So a species' gain of Bader electrons overstates what the hole draws from the slab, most of all where its atom is bonded to the surface. A bond here is a distance within about 0.4 Å of the sum of two covalent radii.", "scale": "The calculation gives only differences, so each functional is made to match one measured line of each element, which no shift depends on: Fe 2p3/2 at 706.8 eV from the Fermi level in LaFePO (as given by Kamihara et al., 2008), with HSE06 made to match r²SCAN on Fe(CO)5 gas instead; O 1s at 539.9 eV in H2O gas (as given by Ozaki et al., 2016); C 1s at 290.84 eV in CH4 gas (as given by Wang and Chong, 2025); N 1s at 405.52 eV in NH3 gas (as given by Jana and Herbert, 2023); Si 2p3/2 at 107.1 eV in SiH4 gas (our estimate from the 107.3 eV that Ozaki et al., 2016 give for Si 2p, which we take for the doublet's centre). ", "known_errors": "Our lab check was on OH, water and small molecules on oxides, half of them on TiO₂. r²SCAN missed 14 measured shifts between two lines of one element in one sample by 0.30 eV on average, or 11% of their mean size (HSE06 by 0.31 eV and PBEsol by 0.29 eV), and by 1.1 at most, and had the right sign in 14 of the 14 of 0.2 eV or more. It missed 4 distances between lines of unlike elements by 0.34 eV on average, or 0.16% (HSE06 by 0.26 eV and PBEsol by 0.53 eV), and by 0.5 at most. That met our own marks. It had no case like this one, with such a species on this sort of substrate, so these values' errors may be larger. A transition metal's own line in a compound is less sure: r²SCAN missed 6 measured shifts of Ti, Cr, Fe and Co between gases by 0.45 eV on average, or 18% (HSE06 by 0.30 eV). The scale of Fe is set in a metallic crystal, and carries over to other materials less well. On such scales r²SCAN's binding energies of gases were off from measurements by -0.1 to +0.1 eV for Sn, -1.2 to -0.3 eV for Ti, -1.1 to -0.3 eV for Cr, +0.3 to +0.4 eV for Fe and +0.2 to +0.9 eV for Co (at most 0.3%), and no other element was tested. A distance between such a line and another element's has that error too, and shifts between like compounds should be surer. On the molecules by which we chose the PAW files, r²SCAN's shifts differed on average from those of all-electron PySCF, whose whole core relaxes, by 0.02 eV for Fe (1%; 2 molecules; 0.02 eV in the final-state part alone), 0.03 eV for O (2%; 8 molecules; 0.05 eV in the final-state part alone), 0.05 eV for C (1%; 10 molecules; 0.03 eV in the final-state part alone), 0.04 eV for N (1%; 8 molecules; 0.02 eV in the final-state part alone) and 0.18 eV for Si (7%; 6 molecules; 0.11 eV in the final-state part alone). In tests on a few insulators and semiconductors, a line moved by 0.03 eV on average and 0.16 at most with the holes twice as far apart, at the same coverage (21 holes, in PBEsol); by 0.03 eV on average and 0.10 at most with a thicker slab (9 holes, in PBEsol); by 0.01 eV on average and 0.08 at most with a finer k-mesh (15 holes, in PBEsol); by 0.03 eV on average and 0.13 at most with a cutoff of 600 eV and exact projectors (9 holes, in r²SCAN). Between our thin slabs of one compound, the distance of the substrate's own lines from each other varies by up to about 0.4 eV (0.7 in SrTiO₃). No shift of a surface species from a free molecule was checked against measurements, and such a one also has the error of the face's vacuum level. The lines are for this coverage, and include the field of the species in the other cells. In three PBEsol tests outside metals, a quarter of the coverage moved a line by 0.14 to 0.37 eV, or 14 to 27% of the species' change to the vacuum level. A line also depends on its structure: bonds 0.02 Å shorter moved one molecule's Hf 4f by 0.22 eV.", "substrate": {"about": "Its own lines are of a hole on one atom near the clean slab's middle, which is only 4 Å under its outermost atoms, moved by their initial-state shifts to the mean of that element's atoms there.", "binding_energy_eV": {"Si 2p3/2": {"r²SCAN": 104.67, "HSE06": 104.68, "PBEsol": 104.55}, "N 1s": {"r²SCAN": 400.42, "HSE06": 400.44, "PBEsol": 400.55}}, "standard_deviation_of_those_atoms'_levels_in_r²SCAN_eV": {"Si": 0.05, "N": 0.1}, "electronic_permittivity_in_the_slab's_middle_in_r²SCAN": 4.0, "change_of_the_vacuum_level_from_the_clean_face's_in_r²SCAN_eV": 1.11}, "lines": [{"line": "Fe 2p3/2", "atom": "Fe1", "which_is": "Fe in C4FeO4, bonded to 4 C, and to N of the surface", "atoms_like_it_with_itself": 1, "bond_lengths_ang": {"C": [1.74, 1.78, 1.78, 1.79], "surface N": [2.09]}, "height_over_the_clean_face's_outermost_heavy_atom_ang": 2.0, "doubt": "Its energy was slow to settle, probably as electrons drifted into a level that the hole pulls down. So every functional's value may include some or all of that transfer, and a measured line may be split, or lie higher. ", "binding_energy_eV": {"r²SCAN": 713.14, "HSE06": 713.26, "PBEsol": 713.01}, "shifts": [{"from": "free Fe(CO)5's Fe bonded to 5 C", "eV": {"r²SCAN": -3.06, "HSE06": -2.95, "PBEsol": -3.06}, "initial-state_part_in_r²SCAN_eV": -2.04, "final-state_part_in_r²SCAN_eV": -1.02}], "in_r²SCAN": {"bader_charge_without_and_with_the_hole_e": [0.8, 0.75], "species'_gain_of_bader_electrons_with_the_hole": 0.21, "correction_for_the_hole's_images_already_included_eV": 2.44}}, {"line": "O 1s", "atom": "O2", "which_is": "O in C4FeO4, bonded to C", "atoms_like_it_with_itself": 4, "bond_lengths_ang": {"C": [1.16]}, "height_over_the_clean_face's_outermost_heavy_atom_ang": 2.2, "doubt": "Its energy was slow to settle, probably as electrons drifted into a level that the hole pulls down. So every functional's value may include some or all of that transfer, and a measured line may be split, or lie higher. ", "binding_energy_eV": {"r²SCAN": 537.09, "HSE06": 537.15, "PBEsol": 537.06}, "shifts": [{"from": "free Fe(CO)5's O bonded to C (the mean of 5 such atoms, at 540.09 eV in r²SCAN, which lie from 539.90 to 540.36)", "eV": {"r²SCAN": -3.0, "HSE06": -2.92, "PBEsol": -3.03}, "initial-state_part_in_r²SCAN_eV": -1.82, "final-state_part_in_r²SCAN_eV": -1.18}], "in_r²SCAN": {"bader_charge_without_and_with_the_hole_e": [-1.19, -0.71], "species'_gain_of_bader_electrons_with_the_hole": 0.17, "range_of_the_like_atoms'_initial-state_shifts_from_this_one_eV": [-0.09, 0.1], "correction_for_the_hole's_images_already_included_eV": 2.42}}, {"line": "C 1s", "atom": "C3", "which_is": "C in C4FeO4, bonded to O and Fe", "atoms_like_it_with_itself": 4, "bond_lengths_ang": {"O": [1.16], "Fe": [1.78]}, "height_over_the_clean_face's_outermost_heavy_atom_ang": 2.1, "doubt": "Its energy was slow to settle, probably as electrons drifted into a level that the hole pulls down. So every functional's value may include some or all of that transfer, and a measured line may be split, or lie higher. ", "binding_energy_eV": {"r²SCAN": 290.78, "HSE06": 291.19, "PBEsol": 290.75}, "shifts": [{"from": "free Fe(CO)5's C bonded to O and Fe (the mean of 5 such atoms, at 293.97 eV in r²SCAN, which lie from 293.77 to 294.26)", "eV": {"r²SCAN": -3.19, "HSE06": -3.09, "PBEsol": -3.22}, "initial-state_part_in_r²SCAN_eV": -2.0, "final-state_part_in_r²SCAN_eV": -1.19}], "in_r²SCAN": {"bader_charge_without_and_with_the_hole_e": [0.88, 0.32], "species'_gain_of_bader_electrons_with_the_hole": 0.18, "range_of_the_like_atoms'_initial-state_shifts_from_this_one_eV": [-0.08, 0.37], "correction_for_the_hole's_images_already_included_eV": 2.44}}, {"line": "N 1s", "atom": "N4", "which_is": "surface N bonded to 2 H and Si, and to Fe of the species", "atoms_like_it_with_itself": 1, "bond_lengths_ang": {"H": [1.02, 1.02], "Si": [1.79], "species Fe": [2.09]}, "hydrogen_bonds": ["donated to N, 1.98 Å from the H"], "height_over_the_clean_face's_outermost_heavy_atom_ang": 0.0, "doubt": "Its energy was slow to settle, probably as electrons drifted into a level that the hole pulls down. So every functional's value may include some or all of that transfer, and a measured line may be split, or lie higher. ", "binding_energy_eV": {"r²SCAN": 402.6, "HSE06": 402.59, "PBEsol": 402.68}, "shifts": [{"from": "the substrate's own line", "eV": {"r²SCAN": 2.18, "HSE06": 2.15, "PBEsol": 2.13}, "initial-state_part_in_r²SCAN_eV": 1.81, "final-state_part_in_r²SCAN_eV": 0.37}], "in_r²SCAN": {"bader_charge_without_and_with_the_hole_e": [-1.54, -1.43], "correction_for_the_hole's_images_already_included_eV": 2.18}}], "agreement_of_the_functionals": {"shifts_whose_sign_they_agree_on": 4, "shifts_whose_sign_they_disagree_on": 0, "their_mean_span": "0.10 eV, or 4% of the shifts' mean size"}, "clean_face's_top_atoms'_binding_energies_in_r²SCAN_eV": ["N bonded to 2 H and Si, 0.0 Å deep: 402.16", "N bonded to H and 2 Si, 1.5 Å deep: 400.95", "N bonded to 3 Si, 1.2 Å deep: 400.59", "N bonded to 3 Si, 2.9 Å deep: 400.64"], "structure": {"about": "In Å, with z along the outward normal. The atoms with lines are numbered, and the rest of the species and the slab's nearest atoms follow.", "cell_ang": [[13.158, 0.0, 0.0], [-6.579, 11.395, 0.0], [0.0, 0.0, 24.0]], "atoms": ["Fe1 0.00 0.00 0.00", "O2 2.65 1.24 0.17", "C3 1.59 0.79 0.04", "N4 0.12 -0.23 -2.08", "C 0.07 -1.77 0.16", "O 0.15 -2.91 0.35", "C -0.07 0.14 1.74", "O -0.12 0.24 2.88", "C -1.58 0.83 -0.05", "O -2.60 1.35 0.06", "H -0.28 -1.15 -2.28", "H 1.11 -0.40 -2.21", "Si -0.38 0.76 -3.47", "H -1.30 -4.18 -1.19", "H 1.95 3.18 -1.20", "H -3.24 -0.11 -1.87", "H -1.32 3.27 -1.20", "H 4.55 0.77 -1.62", "H 1.86 -4.36 -1.21", "H 1.04 -2.69 -2.90", "N 0.25 -2.58 -3.54", "N 0.03 -0.10 -4.91", "N 0.27 2.33 -3.30", "N -2.08 0.92 -3.50", "H -2.42 1.62 -2.83", "H 2.95 0.54 -2.68", "H -4.69 -0.58 -1.19", "N -4.21 -0.35 -2.05", "N 2.41 3.47 -2.05", "N 2.65 0.99 -3.53", "N -1.77 3.60 -2.04", "Si 0.74 -1.69 -4.92", "N -1.80 -4.00 -2.05", "H 3.38 3.68 -1.89"]}, "run_times": ["the ground state of a slab in VASP, in PBEsol and then r²SCAN and then HSE06, with its answer to a field (168 atoms): 3,018 s on 16 vCPUs (Intel Xeon).", "a core hole of a slab in VASP, in PBEsol and then r²SCAN and then HSE06, 4 runs (168 atoms): 1,558 to 1,955 s each on 16 vCPUs (AMD EPYC, Intel Xeon)."]}